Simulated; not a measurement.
{"formula": "K2SeI2Br4", "space_group": "I4/m", "property": "spin–orbit splittings at the band edges", "method": {"name": "r²SCAN with spin–orbit coupling", "program": "our DFT code", "known_error": "In our tests on 11 semiconductors with no atom heavier than tellurium, r²SCAN's split-off energies were typically 5% under the measured ones (in Carrier and Wei, arXiv:cond-mat/0403409), while its gaps are usually too narrow, and its spin splittings have had only one test against measurement (Sakano et al., arXiv:1205.3005)."}, "notes": ["The bands, and so the gap, were made self-consistent with spin–orbit coupling, with no atom moved.", "The crystal has an inversion, which with time reversal keeps every level twofold, so no band's spins are split.", "Coordinates of k are in the reciprocal axes of the conventional cell.", "The remaining notes are on the crystal's structure and ground state.", "The gap of a halide in r²SCAN+rVV10 is typically 25 to 35% too narrow, by our tests.", "With spin–orbit coupling a gap in r²SCAN+rVV10 is usually too narrow, so it needn't be nearer the real one than the gap without."], "structure": {"cell": {"a": 7.31, "c": 11.234}, "sites": [["K", "4d", 0, 0.5, 0.25], ["Se", "2a", 0, 0, 0], ["I", "4e", 0, 0, 0.2499], ["Br", "8h", 0.1882, 0.3, 0]], "relaxed_in": "r²SCAN+rVV10", "starting_structure": "a calculated one, made by putting other elements into a structure from the Materials Project or the Crystallography Open Database and relaxing it with the learned potential PET-OMat"}, "values": {"r²SCAN_gap_without_the_coupling_eV": 1.77, "r²SCAN_gap_with_the_coupling_eV": 1.59, "valence_top_at": "Γ", "conduction_bottom_at": "zone-boundary point k = (0.5, 0, 0.5)", "valence_spin_splitting_meV": 0, "valence_spin_splitting_coefficient_α_eV_Å": 0, "conduction_spin_splitting_meV": 0, "conduction_spin_splitting_coefficient_α_eV_Å": 0}, "ground_state": {"method": "r²SCAN+rVV10", "program": "our DFT code", "energy_above_hull_meV_per_atom": 30, "magnetic_order": "none"}, "repeats": [{"of": "a study of the band edges with spin–orbit coupling", "report": ["VASP calculated the crystal again in r²SCAN with spin–orbit coupling, self-consistently and with no atom moved. VASP's levels were taken at the k-points of our DFT code's edges. The bands without the coupling are our DFT code's.", "Band gap with the coupling: 1.58 eV, indirect, from Γ to the zone-boundary point k = (0.5, 0, 0.5). Here k is in the reciprocal axes of the conventional cell.", "Without the coupling, neither edge is a threefold level that lies clear of the other bands, so no split-off energy is given.", "The crystal has an inversion, which with time reversal keeps every level twofold, so no band's spins are split."]}], "notes_on_the_results": {"notes": ["Without the coupling, neither edge is a threefold level that lies clear of the other bands, so no split-off energy is given."]}, "run_times": {"this_property": ["Our DFT code, r²SCAN single point, 2 runs (9 atoms): 8 s (32 k-points) and 12 s (5×5×5 k-mesh) on 4 vCPUs (Intel Xeon).", "Our DFT code, r²SCAN single point with band energies, 2 runs (9 atoms, 32 k-points): 9 s (bands at 29 k-points) and 17 s (bands at 54 k-points) on 4 vCPUs (Intel Xeon).", "Our DFT code, r²SCAN+SOC single point with band energies (9 atoms, 32 k-points, with a search for the band edges over many further k-points): 12 s on 16 vCPUs (Intel Xeon).", "Together these used 6.3 vCPU-minutes."]}}